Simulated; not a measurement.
{"formula": "Sr3Sc2IrO9", "space_group": "P-3m1", "property": "refractive index and optical absorption", "method": {"name": "r²SCAN by independent particles, moved to HSE06's gap, without excitons, local fields, phonons or spin–orbit coupling", "program": "dft", "known_error": "We have no test on magnets, and in our tests on 54 other crystals with direct gaps over 1.2 eV, it missed the refractive index measured below the gap by 3% on average."}, "notes": ["Spin–orbit coupling, which is left out, may change the gap and this spectrum.", "The onsets share the error of HSE06's gap. In our one test on a magnet of a 4d or 5d metal HSE06's gap was about 2 eV wider than the measured one, and in 44 magnetic insulators of 3d metals it missed by 0.7 eV on average.", "The remaining notes are on the crystal's structure and ground state.", "With spin–orbit coupling a gap in r²SCAN is usually too narrow, so it needn't be nearer the real one than the gap without.", "The magnetic orders were compared without spin–orbit coupling, which is strong on Ir, and can change which is lowest.", "r²SCAN can choose the wrong magnetic order, or give one to a crystal that really has none."], "caution": "Some of these results are doubtful; see the notes after them.", "structure": {"cell": {"a": 5.705, "c": 6.979}, "sites": [["Sr", "1a", 0, 0, 0], ["Sr", "2d", "1/3", "2/3", 0.3161], ["Sc", "2d", "1/3", "2/3", 0.8386], ["Ir", "1b", 0, 0, 0.5], ["O", "3e", 0.5, 0, 0], ["O", "6i", 0.1591, 0.8409, 0.6572]], "relaxed_in": "r²SCAN", "starting_structure": "a guess, made by putting other elements into another crystal's structure, and relaxing or resizing it with learned potentials"}, "values": {"refractive_index_at_long_wavelengths": 2.38, "electronic_permittivity": 5.68, "refractive_index_at_589_nm": 3.96, "refractive_index_at_589_nm_by_polarisation": {"across c": 4.32, "along c": 3.26}, "birefringence_at_long_wavelengths": 0.129, "birefringence_at_589_nm": 1.823, "abbe_number": null, "onset_of_direct_absorption_at_1_per_μm_eV": 1.95, "onset_above_band_gap_eV": 0.31, "onset_of_direct_absorption_at_10_per_μm_eV": 2.05, "direct_absorption_at_589_nm_per_μm": 32, "efficiency_of_an_ideal_solar_cell_0.5_μm_thick_by_direct_absorption_percent": 21.4}, "ground_state": {"method": "r²SCAN", "program": "dft", "energy_above_hull_meV_per_atom": 0, "magnetic_order": "antiferromagnetic"}, "notes_on_the_results": {"notes": ["Every transition is moved up by 0.87 eV, which makes the least direct gap 1.66 eV, as in HSE06. That is also its band gap, to within 0.02 eV.", "The transition across r²SCAN's least direct gap is forbidden or nearly so: its Kane energy 2|p|²/m is under 0.01 eV. No transition at that point up to 3.0 eV higher has a mean Kane energy of 1 eV.", "Some polarisation reaches 1 per μm at 1.88 eV, and at 2.02 eV all of them do, a spread of 0.14 eV. By axis, it is first reached at 1.93 eV across c and 2.02 eV along c.", "Up to 9 eV, the mean ε₂, smoothed by 0.1 eV, has 5 peaks, of which the lowest in energy and the most prominent are 7.5 at 2.2 eV, 5.0 at 3.1 eV, 5.0 at 7.1 eV and 4.8 at 8.3 eV.", "Light of 589 nm lies above the direct gap, so the index there is the real part of a complex one, which we haven't tested and which can change fast with the wavelength. The mean index doesn't rise from 656 nm to 486, where it is 3.00 and 2.40, so it has no Abbe number.", "Sunlight (AM1.5G) offers 24.4 mA/cm² above the band gap of 1.64 eV, of which a film 500 nm thick on a mirror, with no reflection at its front, absorbs 17.4. With only the radiative loss of a perfect absorber with that gap, a film's efficiency would be 21.4%. That is as uncertain as the absorption near the edge.", "The shift exceeds the gap that it corrects, so the strength of the absorption near the edge is uncertain. Where that absorption is strong, the index is uncertain too, even at long wavelengths. In a magnet one shift for all transitions is crude, and those within an ion's own shell, which colour many such crystals, are missing. If p, d or f levels of Ir form a band edge, spin–orbit coupling mixes them, which can brighten a weak or forbidden transition, though not one that parity forbids, and can shrink the spread between polarisations.", "The order of its spins splits polarisations that the given structure makes alike, so the spread of the onsets is unsure, and the birefringence may owe something to that order.", "The remaining notes are on the crystal's structure and ground state.", "Without a U, the gap in r²SCAN of a compound with moments on an open d shell can be several times too narrow."]}, "run_times": {"this_property": ["HSE06 single point with band energies (30 atoms, 18 k-points, bands at 9 k-points, spin-polarised): 95 s on 16 vCPUs (AMD EPYC).", "r²SCAN single point with independent-particle optics (30 atoms, 96 k-points, 48-point k-mesh for the optics, 269 bands, k·p interpolation between the k-points, spin-polarised): 1.8 min on 16 vCPUs (AMD EPYC).", "r²SCAN single point with independent-particle optics (30 atoms, 96 k-points, 1 k-point for the optics, 98 empty bands, spin-polarised): 72 s on 16 vCPUs (AMD EPYC).", "Together these used 73 vCPU-minutes."]}}